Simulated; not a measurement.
{"formula": "Ra6BiBr8", "space_group": "R-3", "property": "relaxed structure and formation energy", "method": {"name": "r²SCAN+rVV10", "program": "dft", "known_error": "On compounds with a large volume per atom in our tests, it missed measured formation enthalpies by 0.06 eV per atom and volumes by 1.7% on average."}, "notes": ["The values with spin–orbit coupling rest on a further run, with no atom moved. All the others leave it out.", "The hull is built from a list of measured and predicted phases of these elements, in the same method. Most of those were relaxed by a learned potential and then loosely by DFT, which in a few left the potential's cell as it was.", "Without spin–orbit coupling, which lowers free atoms of Tl, Pb, Bi and Po, the cohesive energy is too high.", "The states at the Fermi level are averaged over about 0.1 eV.", "A label such as Br1 counts that element's sites, in the structure's order.", "The formation energy is relative to bcc Ra, rhombohedral Bi and solid Br₂.", "Our list of phases has no other structure of this formula, so none was compared.", "Nearly all the compounds of Ra from which the hull is built are copies of like elements' compounds, so a missing competing phase is likelier than usual.", "Radium has no stable isotope, so this crystal is radioactive."], "caution": "Some of these results are doubtful; see the notes after them.", "structure": {"cell": {"a": 9.337, "c": 25.643}, "sites": [["Ra", "18f", 0.0095, 0.3224, 0.0765], ["Bi", "3a", 0, 0, 0], ["Br", "6c", 0, 0, 0.3354], ["Br", "18f", 0.0119, 0.3556, 0.8777]], "relaxed_in": "r²SCAN+rVV10", "before_relaxation": {"source": "a guess, made by putting other elements into a known structure and scaling its cell", "space_group": "R-3", "cell": {"a": 8.401, "c": 32.293}, "sites": [["Ra", "18f", 0.0003, 0.3146, 0.0611], ["Bi", "3a", 0, 0, 0], ["Br", "6c", 0, 0, 0.3333], ["Br", "18f", 0.0005, 0.3461, 0.8872]]}}, "values": {"formation_energy_eV_per_atom": -2.102, "energy_above_hull_meV_per_atom": 88, "cohesive_energy_eV_per_atom": 3.73, "band_gap_eV": 0.0, "states_at_fermi_level_per_eV_per_atom": 0.37, "unenhanced_sommerfeld_coefficient_mJ_per_K2_per_mol_of_atoms": 0.86, "density_g_per_cm3": 5.67, "volume_Å3_per_atom": 43.03, "magnetic_order": "none", "formation_energy_with_spin_orbit_eV_per_atom": -2.095, "band_gap_with_spin_orbit_eV": 0.0, "states_at_fermi_level_with_spin_orbit_per_eV_per_atom": 0.37, "dimensions_of_bonding": 3, "is_polar": false, "nearest_neighbours_Å": {"Ra–Br": 3.33, "Ra–Bi": 3.56}, "neighbours": {"Ra": "6 Br at 3.33 to 3.83 Å and 1 Bi at 3.56 Å", "Bi": "6 Ra at 3.56 Å [octahedron]", "Br1": "6 Ra (3 at 3.66 and 3 at 3.83 Å)", "Br2": "4 Ra (2 at 3.33, 1 at 3.35 and 1 at 3.45 Å)"}, "lowest_mixture_of_other_formulas": [{"formula": "RaBr2", "space_group": "Pnma", "share_of_atoms": 0.78, "formation_energy_eV_per_atom": -2.511, "structure_is_by_analogy": true}, {"formula": "Ra8Bi5Br", "space_group": "I-4", "share_of_atoms": 0.187, "formation_energy_eV_per_atom": -1.239, "structure_is_by_analogy": true}, {"formula": "Ra", "share_of_atoms": 0.033}], "energy_above_that_mixture_meV_per_atom": 88}, "notes_on_the_results": {"notes": ["DFT reaches this structure both by itself and after a learned potential has taken the relaxation's first steps. No distortion of lower symmetry was looked for, except any that an order of spins or orbitals brings, so the crystal may be unstable against one.", "The crystal's relaxation moved far from the starting structure.", "Through its 6 Br, Ra shares edges with 8 Ra, and corners with 6 Ra (Ra–Br–Ra 82 to 176°). That count leaves out Bi.", "The crystal's strongest bonds, judged by their lengths, formed layers before its relaxation, and now form a three-dimensional network. A bond that joins them, Ra–Br, has shortened from 5.15 to 3.45 Å.", "No moments survive from a start with parallel spins.", "Its Fermi level lies about 0.8 eV above a gap of about 1.5 eV, with 1 electron between them for every 15 atoms."]}, "run_times": {"relaxation_and_ground_state": ["The learned potential PET-MAD, first guess at the structure, which DFT may not use (15 atoms): 12 s on 4 vCPUs (AMD EPYC).", "r²SCAN+rVV10 single point, 3 runs (15 atoms): from 33 s (3×3×3 k-mesh, light settings) to 2.1 min (16 k-points, spin-polarised) on 4 vCPUs (Intel Xeon), summing to 4.4 min.", "r²SCAN+rVV10 single point (15 atoms, 3×3×3 k-mesh, spin-polarised, light settings): 20 s on 16 vCPUs (Intel Xeon).", "r²SCAN+rVV10 relaxation, 5 runs (15 atoms): from 41 s (3×3×3 k-mesh, 2 steps) to 3.9 min (4×4×4 k-mesh, 12 steps) on 16 vCPUs, summing to 9.9 min.", "r²SCAN+rVV10 single point with band energies (15 atoms, 98 k-points, bands at 80 k-points): 62 s on 16 vCPUs (Intel Xeon).", "r²SCAN+rVV10 single point with density of states (15 atoms, 3×3×3 k-mesh, 6×6×6 k-mesh for the density of states): 31 s on 16 vCPUs (Intel Xeon).", "r²SCAN+rVV10+SOC single point with density of states (15 atoms, 3×3×3 k-mesh, 6×6×6 k-mesh for the density of states): 5.7 min on 16 vCPUs (Intel Xeon).", "Together these used 5.0 vCPU-hours."]}}